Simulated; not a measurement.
{"formula": "YMgAg4", "space_group": "C2/m", "property": "Bader charges", "method": {"name": "r²SCAN, with Bader's analysis of the density", "program": "our DFT code", "known_error": "In our tests on over 100 crystals, our DFT code's and VASP's mean charges of an element differed by 0.01 e in the median, and by about 0.3 e at most, in perchlorates, where our DFT code's match a calculation with all the electrons."}, "notes": ["A Bader charge is not an oxidation state: in a salt it's usually smaller, and in an alloy it also counts how the atoms share the space.", "Our own script averages the atoms' charges, and gives any maximum of the density on a bond between two like atoms of a non-metal or metalloid to those atoms.", "Electrons between the atoms, as in an electride, count as an atom's unless the density has a maximum there."], "values": {"mean_charges_e": {"Y": 1.67, "Mg": 1.55, "Ag": -0.81}, "mean_basin_volumes_Å3": {"Y": 15.6, "Mg": 6.5, "Ag": 24.0}}, "structure": {"cell": {"a": 9.639, "b": 3.723, "c": 6.978, "beta": 109.56}, "sites": [["Y", "2a", 0, 0, 0], ["Mg", "2c", 0, 0, 0.5], ["Ag", "4i", 0.3318, 0, 0.1877], ["Ag", "4i", 0.3342, 0, 0.6505]], "relaxed_in": "r²SCAN", "starting_structure": "a calculated one from the Alexandria database"}, "ground_state": {"method": "r²SCAN", "program": "our DFT code", "energy_above_hull_meV_per_atom": 53, "magnetic_order": "none"}, "notes_on_the_results": {"notes": ["The remaining notes are on the crystal's structure and ground state.", "Another structure of this formula, one built by analogy with a form of YMgCu₄, in space group F-43m, lies 10 meV per atom below the crystal."]}, "run_times": {"this_property": ["Our DFT code, r²SCAN single point with Bader charges (6 atoms, 810 k-points): 27 s on 4 vCPUs (AMD EPYC)."]}}